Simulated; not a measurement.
{"formula": "LaGaO3", "space_group": "R-3c", "property": "point defect", "of": {"defect": "interstitial H"}, "method": {"name": "r²SCAN supercell at one k-point, searched from several starting structures in PBEsol, corrected for its size, and set against HSE06's band edges", "program": "VASP 6.6.1, with our DFT code for the band edges and the permittivity, and pydefect 0.10.1 for the correction", "known_error": "Hydrogen's levels were 0.07 eV from measured ones on average in eight semiconductors, though in wide gaps it came out deep where a shallow state is also seen; formation energies were 0.5 eV off for Schottky and Frenkel pairs, nearly all in halides, and a like calculation of neutral oxygen vacancies was 0.8 eV off."}, "notes": ["Charges from +1 to −1 were calculated, in a supercell of 60 atoms whose images lie 9.5 Å apart. There, at one mean-value k-point, away from Γ, VASP relaxed ten defect structures with PBEsol, and then, with r²SCAN, the best at each charge that the defect held. A relaxation stops, often at its first step in the second functional, once it is predicted to gain under 4 meV more in the first or 8 meV in the second, and that gain is counted. One that runs out of steps may have up to 50 meV left. The size correction (after Kumagai and Oba) uses a static permittivity of 25 to 42 by axis.", "Only its likeliest places were calculated, so a lower one may have been missed. Only the nearest neighbours are listed, so longer bonds may be left out. HSE06 often makes so wide a gap too narrow, by a few tenths of an eV or, in the widest, by over 2 eV, so levels may lie further from one edge or both than is given, and one just inside the true gap may be missed. The edges' error also passes into the formation energies of charged states, and of those with a shallow or localised carrier.", "The remaining notes are on the crystal's structure and ground state.", "The gap in r²SCAN is typically 20 to 30% too narrow, by our tests."], "caution": "Some of these results are doubtful; see the notes after them.", "structure": {"cell": {"a": 5.531, "c": 13.351}, "sites": [["La", "6a", 0, 0, 0.25], ["Ga", "6b", 0, 0, 0], ["O", "18e", 0.4389, 0, 0.25]], "relaxed_in": "r²SCAN", "starting_structure": "a calculated one from the Materials Project"}, "values": {"host_band_gap_eV": 5.47, "stable_charges": [1, -1], "transition_levels": [{"charges": "+1/-1", "above_valence_band_eV": 4.09, "below_conduction_band_eV": 1.38}], "formation_energy_with_fermi_level_at_valence_band_top_eV": {"+1": -1.17, "-1": 7.01}, "formation_energy_with_fermi_level_in_mid_gap_eV": 1.56, "growth_for_these_energies": {"favours_the_defect": "most", "chemical_potentials_from_elements_at_0_K_eV": {"H": -0.71}, "in_equilibrium_with": ["H₂ gas at 1000 K and 1 bar"]}}, "ground_state": {"method": "r²SCAN", "program": "our DFT code", "energy_above_hull_meV_per_atom": 0, "magnetic_order": "none"}, "notes_on_the_results": {"notes": ["Aligned by the mean electrostatic potential, HSE06's valence-band top lies 0.75 eV below r²SCAN's, and its conduction-band bottom 0.28 eV above r²SCAN's, whose gap is 4.44 eV with the supercell's settings. Unless it is said below, a deep level stays put while those edges move, so its depth changes by that edge's shift.", "The level (+1/−1) takes more than one electron at once (negative U), and there the charge 0 lies 0.58 eV higher with its electron self-trapped (and its self-interaction taken out).", "At a charge of +1, it has 1 O at 0.99 Å. At a charge of −1, it has 1 Ga at 1.80 Å, 2 O at 2.10 Å and 2 La at 2.15 Å, and one O atom has moved 0.7 Å away from it.", "Much of the conduction-band bottom lies on La, whose 4f levels r²SCAN misplaces, so the defect's levels are less sure than usual.", "These further numbers aren't settled. The distortion that traps the electron costs 2.87 eV, so that its light would peak at 1.80 eV.", "With the Fermi level at the valence-band top, the formation energy is 3.50 eV at a charge of 0. By these runs that charge is never stable.", "H₂ is taken as no richer than at 1000 K and 1 bar, and all else is at 0 K. Steam and hydrogen's other gaseous compounds are counted only as solids at 0 K, so in a crystal that hydrogen reduces easily the true formation energy is higher. With the Fermi level less than 1.17 eV above the valence-band top its energy is below zero, so it would form until it had pushed the Fermi level back.", "Another form of this crystal is 1 meV per atom lower, so this one may be unstable to a distortion that this supercell can't hold."]}, "run_times": {"this_property": ["Our DFT code, r²SCAN single point (10 atoms, 80 k-points): 5 s on 4 vCPUs (AMD EPYC).", "Our DFT code, HSE06 single point with band energies (10 atoms, 50 k-points, bands at 1 k-point): 29 s on 16 vCPUs (AMD EPYC).", "Our DFT code, r²SCAN single point with band energies (10 atoms, 243 k-points, bands at 4 k-points): 6 s on 4 vCPUs (AMD EPYC).", "Our DFT code, r²SCAN DFPT Γ-point phonons, permittivity and Born charges with their ground state (10 atoms, 80 k-points, further k-points of its own for the field's response): 20 s on 16 vCPUs (AMD EPYC).", "pydefect, finite-size charge corrections, 16 runs: 2 to 3 s each on 4 vCPUs, summing to 40 s.", "Its runs, timed or not, include those on the perfect crystal, and any on an element, but not those behind its hull of competing phases."]}}